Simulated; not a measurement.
{"formula": "K3AgCo2F9", "space_group": "C2/m", "property": "a calculation that gave no result", "of": {"calculation": "a fit to the energies of spin orders", "settings": {"transition": "Néel"}}, "method": {"name": "a fit to the energies of spin orders, for the crystal as relaxed in r²SCAN+U (U = 2.3 eV on Co)", "program": "The DFT code for the ground state"}, "notes": ["The remaining notes are on the crystal's structure and ground state.", "r²SCAN+U can choose the wrong magnetic order, or give one to a crystal that really has none."], "caution": "The crystal's structure or ground state is in some doubt; see the notes after the results.", "structure": {"cell": {"a": 10.242, "b": 5.799, "c": 7.25, "beta": 92.5}, "sites": [["K", "2a", 0, 0, 0], ["K", "4i", 0.3282, 0, 0.6702], ["Ag", "2c", 0, 0, 0.5], ["Co", "4i", 0.3389, 0, 0.1563], ["F", "2b", 0, 0.5, 0], ["F", "4e", 0.25, 0.25, 0], ["F", "4i", 0.1947, 0, 0.3271], ["F", "8j", 0.0707, 0.2556, 0.6892]], "relaxed_in": "r²SCAN+U (U = 2.3 eV on Co)", "starting_structure": "a calculated one from the Alexandria database"}, "ground_state": {"method": "r²SCAN+U", "program": "dft", "energy_above_hull_meV_per_atom": 16, "magnetic_order": "antiferromagnetic"}, "notes_on_the_results": {"notes": ["The calculation in r²SCAN+U (U = 2.3 eV on Co) gave no ordering temperature. The couplings were to be fitted to the energies of collinear orders. 13 runs were made, in cells of up to 60 atoms, of which 5 are left out, for moments that changed their sizes or directions. The k-meshes have 24 to 48 points. That leaves too few to fix the couplings, so there are no values. Spins that turn over or change size with their order don't follow a Heisenberg model.", "The remaining notes are on the crystal's structure and ground state.", "The crystal's relaxation began in space group P-3m1 with 15 atoms in the primitive cell, and didn't keep that symmetry.", "Against the structure on which the magnetic orders were first compared, the lowest one's relaxation strains the crystal by up to 2.8% and shifts atoms by up to 0.22 Å.", "The crystal has moments on Ag, which has no U, and in our tests on such compounds so narrow a gap in r²SCAN+U was typically a seventh of HSE06's."]}, "run_times": {"this_calculation": ["r²SCAN+U single point, 13 runs (spin-polarised): from 8 s (30 atoms, 48 k-points) to 1.9 min (60 atoms, 24 k-points) on 16 vCPUs (AMD EPYC), summing to 5.8 min."]}}